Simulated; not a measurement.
{"formula": "Rb2SrCaBr6", "space_group": "P2_1/c", "property": "orbital make-up of the electronic states", "method": {"name": "r²SCAN+rVV10, with Löwdin's projections of the states", "program": "our DFT code", "known_error": "In our tests on 61 crystals, our DFT code and VASP agreed within 0.05 eV on a centre and 1 point on a share nine times in ten, but another choice of orbitals often changes a share by 10 to 60% of itself, and typically moves a centre by 0.1 eV, or by 0.3 for an early metal's d and 0.7 for a metal's p."}, "notes": ["Our DFT code projects the states on free atoms' orbitals, made orthogonal by Löwdin's method, and our own script averages over energy, so counts and shares are approximate.", "A shell's centre is the mean energy of the middle 80% of its filled states, over all its element's atoms, and its marks are the means around their 10% and 90% points. Its count includes its share of the bonds, so a formally empty shell has one too.", "Energies are from the valence-band top, and states are counted down to −17 eV. A shell may have gaps between its marks, so its centre is a mean and needn't be a level. Weight in a distant band can pull a mark far out, and the centre too.", "The shares of the highest filled and the lowest empty state are means over any states that are degenerate with them. Those within 0.3 eV can differ, since a flatter band nearby can outweigh that state.", "The empty d shells of Sr and Ca are projected on for the shares, and not for the counts.", "The d shells of Sr and Ca are wide enough to take in part of the neighbours' states, so their weight in the filled states can be too high.", "These states are calculated without spin–orbit coupling, which would split Br 4p and Rb 4p.", "The remaining notes are on the crystal's structure and ground state.", "The gap of a halide in r²SCAN+rVV10 is typically 25 to 35% too narrow, by our tests."], "caution": "Some of these results are doubtful; see the notes after them.", "structure": {"cell": {"a": 7.709, "b": 8.237, "c": 13.634, "beta": 124.21}, "sites": [["Rb", "4e", 0.279, 0.0791, 0.751], ["Sr", "2a", 0, 0, 0], ["Ca", "2d", 0.5, 0, 0.5], ["Br", "4e", 0.1565, 0.0234, 0.2565], ["Br", "4e", 0.2436, 0.689, 0.0495], ["Br", "4e", 0.369, 0.2012, 0.0507]], "relaxed_in": "r²SCAN+rVV10", "starting_structure": "a calculated one from the Alexandria database"}, "values": {"filled_shells": {"Rb 4p": {"electrons_per_atom": 6.0, "centre_eV": -8.72, "lower_mark_eV": -8.8, "upper_mark_eV": -8.7}, "Br 4p": {"electrons_per_atom": 5.8, "centre_eV": -0.75, "lower_mark_eV": -1.6, "upper_mark_eV": -0.1}}, "shares_within_0.3_eV_of_the_valence_band_top_percent": {"Br 4p": 98, "Sr 4d": 1, "the rest": 1}, "shares_within_0.3_eV_of_the_conduction_band_bottom_percent": {"Br 4p": 2, "Ca 3d": 2, "Sr 4d": 1, "the rest": 95}, "shares_of_the_highest_filled_state_percent": {"Br 4p": 99, "the rest": 1}, "shares_of_the_lowest_empty_state_percent": {"Ca 3d": 1, "the rest": 99}}, "ground_state": {"method": "r²SCAN+rVV10", "program": "our DFT code", "energy_above_hull_meV_per_atom": 19, "magnetic_order": "none"}, "notes_on_the_results": {"notes": ["The highest energy at which Rb 4p holds most of the states is −8.67 eV, and the next band begins 6.45 eV above that.", "The rest of the states lies in shells that aren't named, such as most elements' outer s, or in no orbital, as between the atoms. At the conduction-band bottom it is so large that the named shells are a poor description. Most metals' empty p shells aren't projected on, so their neighbours' counts and shares take in part of that weight."]}, "run_times": {"this_property": ["Our DFT code, r²SCAN+rVV10 single point with density of states, 2 runs (20 atoms, 36 k-points, 280-point k-mesh for the density of states): 46 s to 1.7 min each on 16 vCPUs.", "Of these, the runs added for the analysis of the shells (methods run: r²SCAN+rVV10) used 27 vCPU-minutes.", "Of these, the runs added for the analysis of the band edges (methods run: r²SCAN+rVV10) used 12 vCPU-minutes.", "A calculation may also rest on runs that weren't added for it."]}}